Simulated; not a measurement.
{"formula": "K2Ni2ZrS4", "space_group": "P-1", "property": "Bader charges", "method": {"name": "r²SCAN, with Bader's analysis of the density", "program": "our DFT code", "known_error": "In our tests on over 100 crystals, our DFT code's and VASP's mean charges of an element differed by 0.01 e in the median, and by about 0.3 e at most, in perchlorates, where our DFT code's match a calculation with all the electrons."}, "notes": ["Sites are numbered by element in the order of the structure's list, and are given only where an element's atoms differ by 0.05 e or more.", "A Bader charge is not an oxidation state: in a salt it's usually smaller, and in an alloy it also counts how the atoms share the space.", "Our own script averages the atoms' charges, and gives any maximum of the density on a bond between two like atoms of a non-metal or metalloid to those atoms.", "The remaining notes are on the crystal's structure and ground state.", "r²SCAN's large moments can open a gap in a chalcogenide or pnictide of Fe, Co or Ni that is really a metal, as FeSe is, though a real gap may also be over twice as wide.", "r²SCAN can choose the wrong magnetic order, or give one to a crystal that really has none."], "structure": {"cell": {"a": 3.722, "b": 7.144, "c": 7.513, "alpha": 108.2, "beta": 90.53, "gamma": 104.95}, "sites": [["K", "2i", 0.1366, 0.2669, 0.5564], ["Ni", "2i", 0.3452, 0.628, 0.0068], ["Zr", "1a", 0, 0, 0], ["S", "2i", 0.18, 0.3934, 0.1759], ["S", "2i", 0.4775, 0.9555, 0.2242]], "relaxed_in": "r²SCAN", "starting_structure": "a calculated one from the Alexandria database"}, "values": {"mean_charges_e": {"K": 0.8, "Ni": 0.45, "Zr": 2.12, "S": -1.16}, "charges_of_unlike_sites_e": {"S1": -1.08, "S2": -1.23}, "mean_basin_volumes_Å3": {"K": 19.9, "Ni": 12.3, "Zr": 12.6, "S": 26.4}}, "ground_state": {"method": "r²SCAN", "program": "our DFT code", "energy_above_hull_meV_per_atom": 23, "magnetic_order": "antiferromagnetic"}, "notes_on_the_results": {"notes": ["The remaining notes are on the crystal's structure and ground state.", "The crystal's relaxation began in space group C2/m with 9 atoms in the primitive cell, and didn't keep that symmetry.", "Against the structure on which the magnetic orders were first compared, the lowest one's relaxation shifts atoms by up to 0.12 Å."]}, "run_times": {"this_property": ["Our DFT code, r²SCAN single point with Bader charges (18 atoms, 320 k-points, spin-polarised): 3.0 min on 16 vCPUs (Intel Xeon)."]}}